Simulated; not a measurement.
{"about": "The threshold displacement energy is the least kinetic energy that one atom of a crystal has to be given for a defect to be left behind. It decides which ions and electrons damage the crystal in plasma etching, ion implantation and electron microscopy, and it depends strongly on the direction of the kick.", "case": "Al, bonded to 6 O, in Al2O3 (corundum structure), kicked in one direction (random direction 4, along [0.05 0.95 −1 −0.04], 38° from pointing at a bonded neighbour)", "series": ["Displacing Al, bonded to 6 O, in Al2O3 (corundum structure), as the kick's direction (indexed in hexagonal axes) changes", "Displacing an atom A, bonded to 6 X, in crystals A2X3 of the corundum structure, with the kick's direction fixed (random direction 4, along [0.05 0.95 −1 −0.04], 38° from pointing at a bonded neighbour), as the crystal changes"], "method": "Born–Oppenheimer molecular dynamics in r²SCAN, in VASP (plane waves to 400 eV, the PAW files Al_GW, O_GW_new, the Γ point alone, no spin, and Gaussian smearing of 0.1 eV), in a cell of 190 atoms at the lattice constants of r²SCAN. One atom of the relaxed crystal is given the kick, and our own velocity Verlet integrator moves the atoms on VASP's forces. Friction on the half of the atoms that lie farthest from the kick stands in for the rest of the crystal. A trajectory ends once every atom is back on a site of its own element, though not necessarily its first one, or once the damage has stopped changing. What is left is then relaxed, and counts as damage if an atom is still out of place and the cell lies over 0.5 eV above the perfect one. The kick is raised in strides of 20%, or more while no atom gets far, and the first stride that leaves damage is halved. Where an atom first went over 1.8 bonds and came back, at under two thirds of the threshold, the kicks 9.5% on either side are tried too.", "limits": "The nuclei are classical and start at rest, with no thermal or zero-point motion, which would blur the threshold. The electrons stay in their lowest state without spin, so excited states and doping play no part. The cell as a whole is neutral, though a vacancy and an interstitial in it can take opposite charges. Damage counts as lasting if it's still there at the end, however small the barrier to its healing, so much of it may not survive at room temperature. A stronger kick doesn't always leave more damage, and a narrow window of damage can be missed between the kicks that were tried, or below them.", "tests_of_the_method": "The cell's size, the friction and the rules for ending a trajectory were tested without DFT, on 180 thresholds in eight classical models of Si, diamond, SiC, GaN, CdTe, quartz and MgO, against longer runs in cells of about 4,000 atoms with no friction, and with the damage relaxed in both. Of the thresholds for any damage, 60% were the same and 86% within 20%, but 8% differed by over a factor of 1.5, and those for a vacancy and an interstitial did about as well. In the same models a search in steps of 9.5% found a lower window of damage in a tenth of the cases, a median 30% lower. The PAW files' errors at short range are from two free atoms' energy in r²SCAN, in VASP at 400 eV, less that with all electrons, in PySCF. Of 24 relaxed vacancy–interstitial pairs that were drawn at random (in Al2O3, AlN, GaAs, Ge, MgO, Si3N4, SiC, SiGe, SiO2), and run for 0.5 ps at about 250 K, 24 lasted. ", "lab_check": "In oxides this method missed its check against measurements. It sets r²SCAN's least threshold for a vacancy and an interstitial, over 10 to 16 directions, against one study's least threshold for each atom, as measured by irradiation with electrons: Al in Al2O3, 16.4 against 18 eV (−9%, Radiation Effects 74, 181 (1983)); O in Al2O3, 21.6 against 76 eV (−72%, Radiation Effects 74, 181 (1983)); O in MgO, 19.7 against 49 eV (−60%, J. Chem. Phys. 90, 807 (1989)). Other measurements for O in Al2O3 run from 40 to 90 eV. The median error is 60%, against a pass mark of 25%. Of the 3 pairs whose measured values differ by a factor of 1.5 or more, 3 are in the right order, against a mark of 80%, and the error in their log ratios is 81% of those ratios' size, against a mark of 50%. That is 3 of the 6 atoms that were planned, and the rest were left out for their cost and their little use in chips. Our damage may be among any element and has to last only a picosecond or less, whereas a measurement is put down to one element, and sees only defects that last far longer. The cause of the miss isn't known. These lowest pairs were each run for 0.5 ps at about 280 K and at 890 K. That of O in Al2O3 healed in one of its two runs, but the next lowest, at 23.7 eV, lasted, as did the other two.", "crystal_in_r²SCAN": {"name": "Al2O3 (corundum structure)", "axes_in_which_directions_are_indexed_Å": {"a": [4.753, 0.0, 0.0], "b": [-2.376, 4.116, 0.0], "c": [0.0, 0.0, 12.973]}, "volume_per_atom_Å³": 8.46, "masses_Da": {"Al": 26.98, "O": 16.0}, "shortest_distance_between_the_supercell's_images_Å": 12.7, "the_struck_atom's_bonds_Å": {"O": [1.85, 1.85, 1.85, 1.97, 1.97, 1.97]}, "the_struck_atom's_Bader_charge": 2.52, "mean_Bader_charges": {"Al": 2.52, "O": -1.68}}, "direction": {"name": "random direction 4, along [0.05 0.95 −1 −0.04], 38° from pointing at a bonded neighbour", "unit_vector": [0.048, 0.997, -0.064], "atoms_near_its_line": [{"element": "O", "ahead_Å": 1.14, "aside_Å": 1.6}, {"element": "O", "ahead_Å": 1.47, "aside_Å": 1.13}, {"element": "Al", "ahead_Å": 2.84, "aside_Å": 1.51}, {"element": "O", "ahead_Å": 4.3, "aside_Å": 0.77}]}, "threshold_displacement_energy_in_r²SCAN": {"for_any_lasting_damage": {"eV": 16.4, "between_eV": [15.7, 17.2]}, "for_a_vacancy_and_an_interstitial": {"eV": 16.4, "between_eV": [15.7, 17.2]}, "about": "Each is the middle of the two kicks that it lies between. The second needs an empty site: one that is left over when as many sites as possible are each given an atom of their own, within 0.8 of their shortest bond, or 0.65 for an atom of another element that has a nearer site. The second is usually sought up to three times the first, or 153 eV. The first also counts switched bonds and swapped atoms, if they cost over 0.5 eV. Either counts damage among any of the crystal's elements, and not only the struck one."}, "kicks_tried_in_r²SCAN": [{"kick_eV": 11.9, "outcome": "no damage: the crystal healed", "farthest_move_of_the_struck_atom_Å": 1.59, "most_kinetic_energy_of_another_atom_eV": 1.9, "fs": 139, "steps": 46, "drift_in_energy_as_percent_of_the_kick": 2.1}, {"kick_eV": 14.3, "outcome": "no damage: the crystal healed", "farthest_move_of_the_struck_atom_Å": 1.82, "most_kinetic_energy_of_another_atom_eV": 2.2, "fs": 143, "steps": 50, "drift_in_energy_as_percent_of_the_kick": 1.9}, {"kick_eV": 15.7, "outcome": "no damage: the crystal healed", "farthest_move_of_the_struck_atom_Å": 2.05, "most_kinetic_energy_of_another_atom_eV": 2.5, "fs": 171, "steps": 66, "drift_in_energy_as_percent_of_the_kick": 1.6}, {"kick_eV": 17.2, "outcome": "damage (empty sites: 1 Al; atoms between sites or sharing one: 1 Al)", "farthest_move_of_the_struck_atom_Å": 2.82, "most_kinetic_energy_of_another_atom_eV": 2.7, "stored_energy_eV": 6.0, "fs": 248, "steps": 77, "drift_in_energy_as_percent_of_the_kick": 1.1}], "course_of_the_weakest_damaging_kick_in_r²SCAN": {"kick_eV": 17.2, "columns": ["fs", "the struck atom's distance from its site, Å", "its kinetic energy, eV", "the cell's potential energy, eV"], "rows": [[4.12, 0.45, 14.83, 2.31], [5.21, 0.56, 13.46, 3.54], [7.58, 0.77, 10.25, 5.83], [11.85, 1.09, 6.47, 6.84], [17.23, 1.41, 4.01, 8.79], [24.11, 1.72, 2.26, 9.79], [36.51, 2.06, 0.84, 11.75], [56.94, 2.39, 0.77, 11.98], [83.19, 2.72, 0.22, 11.35], [120.68, 2.78, 0.23, 11.15], [180.68, 2.55, 0.03, 10.19]], "highest_potential_energy": {"eV": 12.24, "as_percent_of_the_kick": 71, "fs": 49.7, "the_struck_atom's_distance_from_its_site_Å": 2.27}, "most_kinetic_energy_of_another_atom": {"element": "O", "eV": 2.68, "fs": 11.8}, "closest_approaches_Å": {"Al–Al": 2.14, "Al–O": 1.42, "O–O": 2.08}, "error_of_the_PAW_files_for_two_free_atoms_that_close_as_percent_of_the_kick": {"Al–O": 0.4}}, "what_it_leaves_in_r²SCAN": {"kick_eV": 17.2, "the_struck_atom_ends": "between sites, 2.6 Å from its start", "empty_sites": [{"element": "Al", "from_the_struck_atom's_site_Å": 0.0}], "atoms_out_of_place": 1, "those_atoms": [{"atom": "the struck Al (number 0)", "moved_Å": 2.63, "nearest_site": "O", "from_that_site_Å": 1.88, "from_the_nearest_empty_site_or_its_periodic_image_Å": 2.63, "neighbours_Å": [["O", 1.78], ["O", 1.8], ["O", 1.85], ["O", 1.86], ["O", 1.95], ["O", 1.96], ["Al", 2.29], ["Al", 2.31]]}], "atoms_that_took_a_like_atom's_site": 0, "stored_energy_eV": 6.0, "stored_as_percent_of_the_kick": 35}, "energies_by_method": {"about": "Single points in VASP, without spin, on the r²SCAN structures from the kick of 17.2 eV, each less the perfect cell's energy in the same method. They show how far the methods agree on the energies behind the threshold, and aren't thresholds themselves.", "potential_energy_of_its_highest_frame": {"r²SCAN": {"eV": 12.24}, "PBEsol": {"eV": 11.79, "percent_over_r²SCAN": -3.7}, "RPBE": {"eV": 12.06, "percent_over_r²SCAN": -1.4}, "HSE06": {"eV": 12.04, "percent_over_r²SCAN": -1.6}, "with_other_settings": {"r²SCAN on four k-points": {"eV": 12.25, "percent_over_r²SCAN": 0.1}}, "the_methods_agree_on_its_sign": true}, "energy_stored_in_the_relaxed_damage": {"r²SCAN": {"eV": 6.0}, "PBEsol": {"eV": 5.91, "percent_over_r²SCAN": -1.4}, "RPBE": {"eV": 6.06, "percent_over_r²SCAN": 1.0}, "HSE06": {"eV": 5.82, "percent_over_r²SCAN": -2.9}, "with_other_settings": {"r²SCAN on four k-points": {"eV": 6.0, "percent_over_r²SCAN": 0.1}}, "the_methods_agree_on_its_sign": true}, "spin": "In r²SCAN, a start from parallel moments on the atoms around the damage finds no lower state with spin."}, "projectiles_from_r²SCAN's_threshold_for_any_damage": {"about": "The least energy with which each could hand a free atom of this element 16.4 eV, in one head-on collision. These aren't a real ion's thresholds: it loses energy on its way in and pushes on several atoms at once, but in a compound can hand on more by way of another element's atom.", "ions_eV": {"H": 118.0, "He": 36.4, "B": 20.1, "F": 16.9, "Ar": 17.0, "As": 21.1, "Xe": 29.0}, "electron_keV": 173.0}, "further_tests": ["In one r²SCAN trajectory at about 890 K, the relaxed damage from the kick of 17.2 eV was still there after 0.5 ps.", "In one r²SCAN trajectory at about 260 K, the relaxed damage from the kick of 17.2 eV was still there after 0.5 ps."], "structures": {"about": "Lengths are in Å, positions are Cartesian, and atoms are counted from 0.", "primitive_cell": {"symbols": ["Al", "Al", "Al", "Al", "O", "O", "O", "O", "O", "O"], "cell": [[2.3763, 1.3719, 4.3244], [-2.3763, 1.3719, 4.3244], [0.0, -2.7439, 4.3244]], "positions": [[0.0, 0.0, 8.4078], [0.0, 0.0, 4.5653], [0.0, 0.0, 11.0518], [0.0, 0.0, 1.9213], [-0.9205, -1.3719, 5.4054], [0.9205, 1.3719, 7.5676], [1.6484, -0.1112, 5.4054], [-1.6484, 0.1112, 7.5676], [-0.7279, 1.4831, 5.4054], [0.7279, -1.4831, 7.5676]]}, "struck_atom_of_the_primitive_cell": 0, "supercell_in_primitive_vectors": [[2, -3, 0], [-3, 0, 2], [0, 2, -3]], "struck_atom_of_the_supercell": {"number": 0, "starts_at": [-4.752, -2.744, -0.24]}, "supercell_after_the_kick_of_17.2_eV": {"symbols": ["Al", "Al", "Al", "Al", "O", "O", "O", "O", "O", "O", "Al", "Al", "Al", "Al", "O", "O", "O", "O", "O", "O", "Al", "Al", "Al", "Al", "O", "O", "O", "O", "O", "O", "Al", "Al", "Al", "Al", "O", "O", "O", "O", "O", "O", "Al", "Al", "Al", "Al", "O", "O", "O", "O", "O", "O", "Al", "Al", "Al", "Al", "O", "O", "O", "O", "O", "O", "Al", "Al", "Al", "Al", "O", "O", "O", "O", "O", "O", "Al", "Al", "Al", "Al", "O", "O", "O", "O", "O", "O", "Al", "Al", "Al", "Al", "O", "O", "O", "O", "O", "O", "Al", "Al", "Al", "Al", "O", "O", "O", "O", "O", "O", "Al", "Al", "Al", "Al", "O", "O", "O", "O", "O", "O", "Al", "Al", "Al", "Al", "O", "O", "O", "O", "O", "O", "Al", "Al", "Al", "Al", "O", "O", "O", "O", "O", "O", "Al", "Al", "Al", "Al", "O", "O", "O", "O", "O", "O", "Al", "Al", "Al", "Al", "O", "O", "O", "O", "O", "O", "Al", "Al", "Al", "Al", "O", "O", "O", "O", "O", "O", "Al", "Al", "Al", "Al", "O", "O", "O", "O", "O", "O", "Al", "Al", "Al", "Al", "O", "O", "O", "O", "O", "O", "Al", "Al", "Al", "Al", "O", "O", "O", "O", "O", "O"], "cell": [[11.8813, -1.3719, -4.3244], [-7.1288, -9.6036, -4.3244], [-4.7525, 10.9755, -4.3244]], "positions": [[-4.73, -0.12, 0.0], [-4.76, -2.77, -4.07], [-4.74, -2.78, 2.24], [-4.74, -2.77, -6.72], [-5.68, -4.12, -3.24], [-3.84, -1.18, -1.14], [-3.11, -2.83, -3.24], [-6.53, -2.56, -1.13], [-5.52, -1.25, -3.33], [-3.98, -4.35, -1.13], [-4.75, -5.47, 4.08], [-4.76, -5.28, 0.23], [-4.75, -5.5, 6.73], [-4.72, -5.49, -2.36], [-5.67, -6.83, 1.08], [-3.82, -4.12, 3.27], [-3.11, -5.6, 1.09], [-6.42, -5.39, 3.3], [-5.55, -4.02, 1.19], [-4.02, -6.97, 3.26], [-7.18, 1.39, -0.25], [-7.15, 1.39, -4.1], [-7.17, 1.37, 2.43], [-7.15, 1.37, -6.73], [-8.02, 0.0, -3.23], [-6.19, 2.73, -1.07], [-5.47, 1.3, -3.31], [-8.78, 1.49, -1.09], [-7.85, 2.85, -3.23], [-6.25, -0.04, -1.06], [2.38, -6.85, -0.24], [2.39, -6.84, -4.08], [2.39, -6.86, 2.39], [2.4, -6.84, -6.72], [1.46, -8.21, -3.24], [3.28, -5.48, -1.07], [4.01, -6.97, -3.22], [0.73, -6.75, -1.07], [1.63, -5.37, -3.24], [3.11, -8.33, -1.08], [0.0, -2.74, -0.24], [-0.01, -2.74, -4.09], [-0.01, -2.75, 2.4], [0.0, -2.75, -6.73], [-0.92, -4.1, -3.24], [0.92, -1.38, -1.09], [1.64, -2.85, -3.25], [-1.67, -2.63, -1.08], [-0.72, -1.25, -3.24], [0.73, -4.22, -1.08], [0.0, -5.48, 4.09], [-0.02, -5.48, 0.23], [0.01, -5.48, 6.73], [-0.02, -5.47, -2.4], [-0.93, -6.85, 1.08], [0.92, -4.12, 3.24], [1.63, -5.61, 1.08], [-1.63, -5.39, 3.25], [-0.72, -4.01, 1.08], [0.74, -7.0, 3.25], [-2.3, 1.38, -0.25], [-2.35, 1.39, -4.11], [-2.35, 1.42, 2.44], [-2.36, 1.4, -6.73], [-3.27, 0.0, -3.35], [-1.45, 2.75, -1.08], [-0.72, 1.27, -3.25], [-4.03, 1.38, -1.05], [-3.11, 2.83, -3.23], [-1.62, -0.1, -1.08], [-2.37, -1.4, 4.09], [-2.4, -1.51, 0.24], [-2.35, -1.37, 6.73], [-2.37, -1.36, -2.4], [-3.22, -2.73, 1.21], [-1.49, -0.01, 3.23], [-0.73, -1.49, 1.08], [-4.05, -1.27, 3.34], [-3.22, 0.05, 1.06], [-1.61, -2.87, 3.29], [-4.74, 2.77, 4.11], [-4.73, 2.8, 0.25], [-4.77, 2.77, 6.74], [-4.77, 2.78, -2.43], [-5.55, 1.3, 1.06], [-3.83, 4.11, 3.24], [-3.09, 2.61, 1.08], [-6.38, 2.83, 3.22], [-5.48, 4.22, 1.08], [-3.98, 1.28, 3.31], [4.74, -2.76, -0.22], [4.78, -2.87, -4.09], [4.73, -2.77, 2.41], [4.72, -2.81, -6.74], [3.81, -4.13, -3.22], [5.64, -1.31, -0.97], [6.4, -2.65, -3.16], [3.11, -2.63, -1.09], [4.06, -1.27, -3.26], [5.48, -4.2, -1.08], [2.37, 1.37, -0.23], [2.37, 1.39, -4.09], [2.36, 1.37, 2.41], [2.37, 1.41, -6.75], [1.47, 0.0, -3.25], [3.3, 2.72, -1.09], [4.06, 1.24, -3.25], [0.73, 1.48, -1.08], [1.66, 2.85, -3.23], [3.09, -0.11, -1.09], [2.37, -1.38, 4.08], [2.37, -1.38, 0.24], [2.37, -1.35, 6.72], [2.38, -1.38, -2.42], [1.46, -2.75, 1.08], [3.29, -0.01, 3.24], [4.01, -1.49, 1.09], [0.72, -1.26, 3.24], [1.64, 0.1, 1.08], [3.09, -2.85, 3.24], [-0.01, 5.48, -0.22], [0.01, 5.49, -4.08], [0.05, 5.53, 2.45], [-0.01, 5.49, -6.69], [-0.93, 4.11, -3.24], [0.92, 6.84, -1.08], [1.65, 5.37, -3.23], [-1.65, 5.59, -1.09], [-0.74, 6.96, -3.24], [0.73, 4.0, -1.08], [0.04, 2.77, 4.1], [0.02, 2.76, 0.25], [0.01, 2.76, 6.73], [0.01, 2.75, -2.4], [-0.94, 1.36, 1.09], [0.91, 4.13, 3.25], [1.65, 2.63, 1.08], [-1.63, 2.87, 3.25], [-0.73, 4.22, 1.08], [0.71, 1.26, 3.24], [0.01, 0.01, 8.41], [0.0, 0.01, 4.56], [0.01, 0.0, 11.05], [-0.01, -0.02, 1.92], [-0.91, -1.36, 5.41], [0.92, 1.38, 7.56], [1.65, -0.1, 5.4], [-1.63, 0.12, 7.56], [-0.72, 1.49, 5.4], [0.72, -1.47, 7.56], [-2.38, 6.88, 4.08], [-2.39, 6.85, 0.23], [-2.39, 6.86, 6.73], [-2.39, 6.85, -2.41], [-3.3, 5.48, 1.07], [-1.48, 8.29, 3.25], [-0.76, 6.74, 1.04], [-4.02, 6.97, 3.24], [-3.11, 8.35, 1.07], [-1.65, 5.39, 3.24], [7.13, -1.38, 3.91], [7.13, -1.39, 0.42], [7.15, -1.38, 6.36], [7.11, -1.37, -2.02], [6.19, -2.76, 1.13], [8.05, 0.02, 3.21], [8.8, -1.47, 1.12], [5.47, -1.26, 3.21], [6.4, 0.12, 1.12], [7.87, -2.87, 3.21], [4.76, 5.48, -0.22], [4.75, 5.49, -4.08], [4.7, 5.49, 2.43], [4.75, 5.49, -6.71], [3.84, 4.11, -3.23], [5.68, 6.86, -1.08], [6.41, 5.37, -3.23], [3.11, 5.59, -1.08], [4.04, 6.96, -3.23], [5.49, 4.0, -1.09], [4.7, 2.77, 4.07], [4.75, 2.74, 0.24], [4.74, 2.76, 6.72], [4.76, 2.75, -2.4], [3.84, 1.35, 1.05], [5.68, 4.11, 3.24], [6.4, 2.64, 1.08], [3.1, 2.79, 3.22], [4.03, 4.21, 1.04], [5.47, 1.27, 3.24]]}}, "run_times": ["r²SCAN relaxation of the crystal's own cell in VASP (10 atoms): 78 s on 16 vCPUs (AMD EPYC).", "r²SCAN relaxation in VASP (190 atoms): 475 s on 32 vCPUs (AMD EPYC).", "a leg of a r²SCAN trajectory in VASP, 6 runs (190 atoms): 405 to 3,680 s each on 32 vCPUs (AMD EPYC, Intel Xeon).", "r²SCAN relaxation after a trajectory, in VASP (190 atoms): 532 s on 32 vCPUs (AMD EPYC).", "single points in VASP (r²SCAN, PBEsol, RPBE), 3 runs (190 atoms): 118 to 173 s each on 32 vCPUs (AMD EPYC, Intel Xeon).", "single point in VASP (r²SCAN), 4 runs (190 atoms): 271 to 545 s each on 32 vCPUs (AMD EPYC).", "single points in VASP (r²SCAN, HSE06), 3 runs (190 atoms): 746 to 871 s each on 32 vCPUs (AMD EPYC).", "r²SCAN single point in VASP, with Bader's charges by critic2 (190 atoms): 174 s on 32 vCPUs (AMD EPYC)."]}